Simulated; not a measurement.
{"formula": "Sr4TiRuO8", "space_group": "Cmmm", "property": "electric field gradients and quadrupole couplings", "method": {"name": "r²SCAN", "program": "dft", "known_error": "In our tests on 74 crystals, none a known magnet or with a U, 83 quadrupole couplings lay typically 10% from the measured ones, but small ones can be far off, and in four salts with nearly degenerate d orbitals Fe's Mössbauer splittings were mostly 1.6 to 3 times too large."}, "notes": ["The gradients are for atoms at rest. Vzz is the tensor's principal value of largest size. A coupling is the size of eQVzz/h, for the isotope's tabulated quadrupole moment Q (Stone, IAEA, INDC(NDS)-0833, 2021). A site's number counts its element's sites in the structure's order.", "The gradients are those of the magnetic state, whose order, uneven filling of the orbitals or slight distortion can give a site a gradient or an asymmetry that the structure's symmetry forbids. Where it makes a site's atoms differ, the largest is given. An NQR line leaves out the hyperfine field of that order, which would split it.", "The remaining notes are on the crystal's structure and ground state.", "r²SCAN can choose the wrong magnetic order, or give one to a crystal that really has none."], "caution": "The crystal's structure or ground state is in some doubt; see the notes after the results.", "values": {"sites": {"Sr1": {"Vzz_1e21_V_per_m2": -5.3, "asymmetry": 0.35, "isotope": "87Sr", "quadrupole_coupling_size_MHz": 39.1, "highest_NQR_line_MHz": 6.45}, "Sr2": {"Vzz_1e21_V_per_m2": -3.61, "asymmetry": 0.56, "isotope": "87Sr", "quadrupole_coupling_size_MHz": 26.6, "highest_NQR_line_MHz": 4.32}, "Ti": {"Vzz_1e21_V_per_m2": -1.06, "asymmetry": 0.02, "Vzz_axis": "along b (towards a neighbouring O)", "isotope": "49Ti", "quadrupole_coupling_size_MHz": 6.33, "highest_NQR_line_MHz": 1.36}, "Ru": {"Vzz_1e21_V_per_m2": 15.0, "asymmetry": 0.0, "isotope": "101Ru", "quadrupole_coupling_size_MHz": 167, "highest_NQR_line_MHz": 50.0}, "O1": {"Vzz_1e21_V_per_m2": -0.62, "asymmetry": 0.28, "isotope": "17O", "quadrupole_coupling_size_MHz": 0.384, "highest_NQR_line_MHz": 0.114}, "O2": {"Vzz_1e21_V_per_m2": 4.33, "asymmetry": 0.04, "isotope": "17O", "quadrupole_coupling_size_MHz": 2.68, "highest_NQR_line_MHz": 0.803}, "O3": {"Vzz_1e21_V_per_m2": 6.57, "asymmetry": 0.31, "isotope": "17O", "quadrupole_coupling_size_MHz": 4.07, "highest_NQR_line_MHz": 1.2}}}, "structure": {"cell": {"a": 5.558, "b": 12.453, "c": 5.553}, "sites": [["Sr", "4i", 0, 0.3568, 0], ["Sr", "4j", 0, 0.1423, 0.5], ["Ti", "2a", 0, 0, 0], ["Ru", "2c", 0.5, 0, 0.5], ["O", "4i", 0, 0.1596, 0], ["O", "4j", 0, 0.3414, 0.5], ["O", "8o", 0.2461, 0, 0.2472]], "relaxed_in": "r²SCAN", "starting_structure": "a calculated one, made by putting other elements into a structure from the Materials Project or the Crystallography Open Database and relaxing it with the learned potential PET-OMat"}, "ground_state": {"method": "r²SCAN", "program": "dft", "energy_above_hull_meV_per_atom": 0, "magnetic_order": "antiferromagnetic"}, "notes_on_the_results": {"notes": ["The remaining notes are on the crystal's structure and ground state.", "Without a U, the gap in r²SCAN of a compound with moments on an open d shell can be several times too narrow.", "The ground state leaves out spin–orbit coupling, which is strong on Ru, and can change or remove the moments, and with them the order and any gap."]}, "run_times": {"this_property": ["r²SCAN single point with electric field gradients (28 atoms, 252 k-points, spin-polarised): 79 s on 16 vCPUs (AMD EPYC)."]}}